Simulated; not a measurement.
{"formula": "BaSrPt8B2", "space_group": "P6/mmm", "property": "electric field gradients and quadrupole couplings", "method": {"name": "r²SCAN", "program": "dft", "known_error": "These runs use's own PAW data, which differ from the ground state's."}, "notes": ["The gradients are for atoms at rest. Vzz is the tensor's principal value of largest size. A coupling is the size of eQVzz/h, for the isotope's tabulated quadrupole moment Q (Stone, IAEA, INDC(NDS)-0833, 2021). A site's number counts its element's sites in the structure's order.", "Spin–orbit coupling is left out, which can move the gradients at and beside Pt. In our tests it moved some heavy elements' by next to nothing, and Bi's in Bi₂Se₃ by over half."], "caution": "Some of these results are doubtful; see the notes after them.", "values": {"sites": {"Ba": {"Vzz_1e21_V_per_m2": 20.3, "asymmetry": 0.0, "isotope": "137Ba", "quadrupole_coupling_size_MHz": 116, "highest_NQR_line_MHz": 57.9}, "Sr": {"Vzz_1e21_V_per_m2": 9.75, "asymmetry": 0.0, "isotope": "87Sr", "quadrupole_coupling_size_MHz": 71.9, "highest_NQR_line_MHz": 12.0}, "Pt1": {"Vzz_1e21_V_per_m2": -12.8, "asymmetry": 0.0, "Vzz_axis": "along c"}, "Pt2": {"Vzz_1e21_V_per_m2": 21.2, "asymmetry": 0.8, "Vzz_axis": "at right angles to c"}, "B": {"Vzz_1e21_V_per_m2": -0.25, "asymmetry": 0.0, "isotope": "11B", "quadrupole_coupling_size_MHz": 0.242, "highest_NQR_line_MHz": 0.121}}}, "structure": {"cell": {"a": 5.608, "c": 7.527}, "sites": [["Ba", "1a", 0, 0, 0], ["Sr", "1b", 0, 0, 0.5], ["Pt", "2d", "1/3", "2/3", 0.5], ["Pt", "6i", 0.5, 0, 0.1994], ["B", "2c", "1/3", "2/3", 0]], "relaxed_in": "r²SCAN", "starting_structure": "a calculated one from the Open Quantum Materials Database"}, "ground_state": {"method": "r²SCAN", "program": "dft", "energy_above_hull_meV_per_atom": 59, "magnetic_order": "none"}, "notes_on_the_results": {"notes": ["By Löwdin's projections in the DFT code, Pt1's d orbitals hold 9.12 electrons, and dxy + dx²−y² − (dxz + dyz)/2 − dz² is +0.21, with z along the axis of Vzz; Pt2's d orbitals hold 8.90 electrons, and dxy + dx²−y² − (dxz + dyz)/2 − dz² is −0.22, with z along the axis of Vzz. These counts move charge from anions to cations, so they compare only between sites with like neighbours, and to about 0.03 electron. A positive imbalance makes Vzz more positive, but uneven p orbitals, which aren't counted, often outweigh it.", "The gradient at Pt1 and Pt2 is what is left of large parts that cancel.", "At Ba, Sr and B, a coarser mesh of k-points may change the gradient by up to a quarter, or by 0.04 × 10²¹ V/m² where it is small.", "We haven't compared a gradient at Pt1 and Pt2 with measurement, so the known error doesn't cover it.", "The remaining notes are on the crystal's structure and ground state.", "The crystal lies 59 meV per atom above another structure of this formula, one from OQMD in space group P6/mmm too but with its atoms arranged differently."]}, "run_times": {"this_property": ["r²SCAN single point with electric field gradients (12 atoms, 1,296 k-points): 33 s on 4 vCPUs (Intel Xeon).", "r²SCAN single point with electric field gradients on a coarser k-mesh as a check (12 atoms, 567 k-points): 30 s on 4 vCPUs (Intel Xeon).", "r²SCAN single point (12 atoms, 567 k-points): 39 s on 4 vCPUs (Intel Xeon).", "Together these used 6.8 vCPU-minutes."]}}